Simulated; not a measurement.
{"formula": "Ag2HgSnSe2S2", "space_group": "C2", "property": "refractive index and optical absorption", "method": {"name": "r²SCAN+rVV10 by independent particles, moved to HSE06's gap, without excitons, local fields, phonons or spin–orbit coupling", "program": "dft", "known_error": "In our tests on 54 crystals with direct gaps over 1.2 eV, it missed the refractive index measured below the gap by 3% on average, while Abbe numbers were about a quarter too high, and absorption near the edge was often only half the measured."}, "notes": ["The onsets share the error of HSE06's gap. In our tests on 80 compounds of Cu or Ag, HSE06 missed the measured gap by 0.35 eV on average, and was usually too narrow.", "The remaining notes are on the crystal's structure and ground state.", "The ground state's two gaps alone don't show whether spin–orbit coupling has inverted the bands.", "r²SCAN+rVV10 puts Cu's and Ag's filled d levels too high, so such a compound's gap is typically 0.6 to 1.1 eV too narrow, and can close."], "caution": "Some of these results are doubtful; see the notes after them.", "values": {"refractive_index_at_long_wavelengths": 2.95, "electronic_permittivity": 8.7, "refractive_index_at_589_nm": 3.03, "refractive_index_at_589_nm_by_polarisation": {"at 11° from c": 2.95, "along b": 2.96, "at 15° from a": 3.17}, "birefringence_at_long_wavelengths": 0.064, "birefringence_at_589_nm": 0.217, "abbe_number": null, "onset_of_direct_absorption_at_1_per_μm_eV": 0.77, "onset_above_band_gap_eV": 0.02, "onset_of_direct_absorption_at_10_per_μm_eV": 1.99, "direct_absorption_at_589_nm_per_μm": 12, "efficiency_of_an_ideal_solar_cell_0.5_μm_thick_by_direct_absorption_percent": 24.2}, "structure": {"cell": {"a": 13.387, "b": 5.805, "c": 5.874, "beta": 115.57}, "sites": [["Ag", "4c", 0.2461, 0, 0.2892], ["Hg", "2a", 0, 0.5574, 0], ["Sn", "2b", 0, 0.0417, 0.5], ["Se", "4c", 0.1333, 0.7854, 0.8562], ["S", "4c", 0.1157, 0.2676, 0.3624]], "relaxed_in": "r²SCAN+rVV10", "starting_structure": "a calculated one from the Open Quantum Materials Database"}, "ground_state": {"method": "r²SCAN+rVV10", "program": "dft", "energy_above_hull_meV_per_atom": 29, "magnetic_order": "none"}, "notes_on_the_results": {"notes": ["Every transition is moved up by 0.54 eV, which makes the least direct gap 0.75 eV, as in HSE06. That is also its band gap.", "The transition across r²SCAN+rVV10's least direct gap, at Γ, is allowed: its Kane energy 2|p|²/m is 1.3 eV, as a mean over polarisations. Another strong transition lies only 0.04 eV higher, and isn't counted.", "Some polarisation reaches 1 per μm at 0.75 eV, and at 0.95 eV all of them do, a spread of 0.20 eV.", "Up to 8 eV, the mean ε₂, smoothed, has peaks of 6.8 at 5.8 eV and 7.1 at 7.1 eV.", "Light of 589 nm lies above the direct gap, so the index there is the real part of a complex one, which we haven't tested and which can change fast with the wavelength. The mean index doesn't rise from 656 nm to 486, where it is 2.98 and 2.92, so it has no Abbe number.", "Sunlight (AM1.5G) offers 57.8 mA/cm² above the band gap of 0.75 eV, of which a film 500 nm thick on a mirror, with no reflection at its front, absorbs 56.0. With only the radiative loss of a perfect absorber with that gap, a film's efficiency would be 24.2%. That is as uncertain as the absorption near the edge.", "The shift exceeds the gap that it corrects, so the strength of the absorption near the edge is uncertain. If p, d or f levels of Hg form a band edge, spin–orbit coupling mixes them, which can shrink the spread between polarisations."]}, "run_times": {"this_property": ["HSE06 single point with band energies, 2 runs (8 atoms, 75 k-points): 53 s (bands at 1 k-point) and 91 s (bands at 5 k-points) on 16 vCPUs (AMD EPYC).", "HSE06 single point (8 atoms, 75 k-points): 49 s on 16 vCPUs (AMD EPYC).", "r²SCAN+rVV10 single point with independent-particle optics, 2 runs (8 atoms, 147 k-points): 77 s (1 k-point for the optics, 11 empty bands) and 22 min (38 empty bands) on 4 vCPUs (AMD EPYC).", "Together these used 2.4 vCPU-hours."]}}